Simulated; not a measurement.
{"formula": "Ba5Au5Zn2", "space_group": "C2/m", "property": "plasma frequency and Fermi velocity", "method": {"name": "r²SCAN", "program": "The DFT code and BoltzTraP2 26.3.1", "known_error": "In our tests on 28 metals, its plasma frequencies missed the measured ones by 13% in the median and were mostly too high, most of all in the magnets Fe and FeSn, at 1.7 and 2.6 times the measured."}, "notes": ["BoltzTraP2 interpolated the bands from 1224 irreducible k-points. The sums over the Fermi surface are at 300 K, without spin–orbit coupling. The plasma frequency is Drude's, unscreened. All electrons are taken to have one mean free path λ, which isn't calculated. Correlations that make electrons heavier are left out."], "values": {"plasma_frequency_eV": 2.75, "rms_fermi_velocity_1e5_m_per_s": 3.6, "resistivity_times_mean_free_path_1e-16_ohm_m2": 26.0, "lowest_plasma_frequency_eV": 2.66, "highest_plasma_frequency_eV": 2.87, "resistivity_times_mean_free_path_along_best_axis_1e-16_ohm_m2": 23.5, "resistivity_times_mean_free_path_along_worst_axis_1e-16_ohm_m2": 28.4}, "structure": {"cell": {"a": 17.163, "b": 4.464, "c": 12.979, "beta": 131.64}, "sites": [["Ba", "2a", 0, 0, 0], ["Ba", "4i", 0.3205, 0, 0.421], ["Ba", "4i", 0.3773, 0, 0.182], ["Au", "2c", 0, 0, 0.5], ["Au", "4i", 0.0738, 0, 0.3206], ["Au", "4i", 0.2988, 0, 0.8533], ["Zn", "4i", 0.3815, 0, 0.7347]], "relaxed_in": "r²SCAN", "starting_structure": "a calculated one from the Alexandria database"}, "ground_state": {"method": "r²SCAN", "program": "dft", "energy_above_hull_meV_per_atom": 42, "magnetic_order": "none"}, "notes_on_the_results": {"notes": ["The plasma frequency is 2.87 eV at 7° from [10−1], 2.72 along b and 2.66 at 14° from [101], with a root mean square of 2.75. On their own k-mesh, these sums have 0.69 states per eV and atom at the Fermi level.", "The resistivity times λ is 23.5 × 10⁻¹⁶ Ω m² at 20° from c, 26.7 along b and 28.4 at 20° from the normal to the bc plane, with a harmonic mean of 26.0."]}, "run_times": {"this_property": ["r²SCAN single point with band energies, 8 runs (12 atoms, 135 k-points): from 16 s (bands at 69 k-points) to 44 s (bands at 612 k-points) on 16 vCPUs (AMD EPYC), summing to 3.9 min.", "BoltzTraP2, band interpolation and Boltzmann transport, 4 runs (12 atoms, 7 bands): from 2 s (69 irreducible k-points) to 8 s (1,224 irreducible k-points) on 4 vCPUs (AMD EPYC), summing to 16 s.", "Together these used 63 vCPU-minutes."]}}